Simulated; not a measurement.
{"stack_from_the_bottom_up": "Mo(110) | about 28 O atoms per nm² | W(110)", "subject": "The electrical resistance and the adhesion of a join that holds foreign atoms, such as an etch, a precursor or the air leaves, as at the floor of a via in a chip's wiring.", "series": ["Mo(110) | about 28 O atoms per nm² | another conductor (what changes is that conductor, and with it the match of the lattices)", "W(110) | about 28 O atoms per nm² | another conductor (what changes is that conductor, and with it the match of the lattices)", "O between Mo(110) and W(110) (what changes is its amount)"], "method": {"structure": "Plane-wave PAW r²SCAN in our DFT code, at 0 K, with a smooth cutoff centred on 540 eV and no spin–orbit coupling. The slab has 98 atoms and 56 Å², with vacuum beyond it and a dipole correction. Its crystals share one plane lattice, at which each bulk was relaxed along the normal. Each lead's outer planes keep that bulk's spacing, and the upper ones move as one block. The rest was relaxed with 14 k-points in the plane and 0.2 eV of Gaussian smearing, with spin. The candidate forms were ranked without spin, and only the lowest few were tried with it.", "search": "The learned potentials PET-MAD-XS and PET-MAD proposed forms, in 1,080 relaxations and short anneals. Those varied each crystal's translation and twin, the foreign atoms' places, and the number of each lead's atoms at its face (by whole formula units), which come from or go to its bulk. 2 of 4 independent searches ended within 0.01 J/m² of PET-MAD's lowest. r²SCAN relaxed 13 forms, and the lowest that kept both leads' crystals whole is given, whose start PET-MAD had put 0.02 J/m² over its own. The faces, their orientation and the repeat were chosen, and the foreign atoms were kept at the join and from forming a gas's molecules, so their loss wasn't tried.", "resistance": "Landauer transmission at zero bias between two semi-infinite perfect crystals, from plane-wave PAW DFT in our DFT code, in r²SCAN, PBEsol and LDA, all on one structure. The junction's potential comes from a slab of 178 atoms, with about 15 Å or more of each crystal, k-points that span 38 Å or more, a Gaussian smearing of 0.1 eV and no search for lower electronic states. Each crystal's potential comes from a bulk run of its own. The plane waves fade out smoothly around 540 eV in r²SCAN, 510 eV in PBEsol and 540 eV in LDA. The conductance per area, G, is averaged over the electrons' energies at 300 K, with the atoms at rest, and is summed over 100 inequivalent k-points in r²SCAN, on a fixed mesh of 14×14. With G₁ and G₂ the perfect crystals' ballistic conductances, the specific resistance is 1/G − (1/G₁ + 1/G₂)/2, a formula that takes the arriving electrons' directions to be randomised. G is both spins' sum, as if they mixed freely in the crystals. 1 fΩ m² is 10⁻¹⁵ Ω m².", "adhesion": "The work of separation is the least that was found for a cut at the join, with the foreign atoms free to take any place on either face, so a fast crack may need more. The leads' atoms only relax after each such move, though that can rebuild a face. None comes from or goes to the bulk on parting, so the faces keep any vacancies of the join. The potentials relaxed 874 partings, and r²SCAN their best 6. Those came from two independent searches, whose works differed by 0.11 J/m² (12.0%). They tried other places for the foreign atoms only in cuts that ran among them or within about a plane of the nearest, though then from any depth, and only relaxed the other cuts. Each half keeps the stack's plane lattice, and was shaken and relaxed by r²SCAN, with no other search for reconstructions. The energies are single points with 32 k-points and 0.15 eV of smearing, extrapolated to none, each with a search for lower electronic states, which tries other magnetic orders in r²SCAN only. PBEsol and RPBE use r²SCAN's structures, scaled evenly to their own mean volume of the two leads."}, "checks_and_errors": {"resistance": "This method missed its lab check. On sharp joins of 27 pairs of elemental metals, the main method differed from the resistances measured in cold, mostly sputtered multilayers by a factor of 1.8 on average, with 16 too high, and several off by over threefold. A magnet counted by a quarter of the sum of its two spins' resistances. Without the 4 pairs that mix most in those samples the mean factor was 1.6. Where two pairs' measurements differ by over 75%, it ordered them rightly 83% of the time. Through a layer of h-BN it was many orders of magnitude under the one measurement, whose transferred sheet may not have been in clean contact. We found no usable measurement for a conducting liner, a residue or a compound's join. As a second code, SIESTA with TBtrans repeated 88 of our smaller junctions in PBEsol, on the same structures and by the same formula. Of those, 53 had a liner or residue, and 81 were drawn at random. It gave no result on 2 more. It hadn't finished 2 more. Our DFT code's whole resistance differed from SIESTA's by a median 1.9%, and by at most 17%.", "adhesion": "Works of adhesion missed our lab check, on 12 similar pairs, nearly all with Cu. Clean cells at 0 K differed from the measurements, most of which were made hot, by 99% of their size on average (10 too high).", "our_tests_of_these_stacks": "In 12 stacks, longer leads with refined k-points moved the resistance by under 4%, but by 9% through graphene. In eight, denser k-points moved the work by under 1%. The structure is far less sure. Nearly tied forms have differed twofold in resistance. In ten such joins a repeat of 1.6 to 2 times the area, with nearly the same amount, changed the resistance by a median 11% and by up to 33%. It changed the work by a median 11% and by up to 43%, except that the weakest join's doubled. Those changes include any misses of the searches. In 12 drawn at random, a search of twice the effort from another seed ended over 0.01 J/m² lower twice and higher twice, by up to 0.09 J/m² (about 4% of a typical work). ", "limits": "A join with foreign atoms is in the lowest form that was found with the conductors' faces free to rearrange, and not as a process would leave it. Leads of one conductor are aligned or twinned, so their clean join has no ordinary grain boundary and little or no resistance, whereas two conductors' has its own. The repeat is too small for wide islands. Semilocal functionals can make an oxide or a halide conduct too well."}, "layers_in_r²SCAN": {"lower Mo": {"crystal": "bcc", "surface_cells": 8, "principal_strains_in_the_plane_percent": [0.3, 0.3], "strain_along_the_normal_percent": -0.3}, "O": {"atoms": {"O": 16}, "atoms_per_nm2": 28.3, "range_of_their_heights_A": 3.45}, "upper W": {"crystal": "bcc", "surface_cells": 8, "principal_strains_in_the_plane_percent": [-0.3, -0.3], "strain_along_the_normal_percent": 0.2, "least_angle_between_its_closest_rows_and_those_of_the_crystal_below_deg": 0}, "atoms_added_to_the_lower_and_the_upper_lead's_perfect_face": [2, 0]}, "resistance": {"by_method": {"r²SCAN": {"specific_resistance_fOhm_m2": 35.6, "conductance_per_fOhm_m2": 0.02725, "perfect_crystal's_ballistic_conductance_per_fOhm_m2": {"lower Mo": 1.15, "upper W": 0.807}, "percent_of_channels_reflected": {"lower Mo": 97.6, "upper W": 96.6}, "percent_that_must_reflect_for_want_of_a_channel_at_the_same_wavevector_of_this_cell": {"lower Mo": 30.0, "upper W": 1.0}, "specific_resistance_by_spin_fOhm_m2": {"up": 127, "down": 48.6}, "change_in_the_resistance_on_every_other_k_point_percent": -0.7}, "PBEsol": {"specific_resistance_fOhm_m2": 14.8, "conductance_per_fOhm_m2": 0.0634, "perfect_crystal's_ballistic_conductance_per_fOhm_m2": {"lower Mo": 1.19, "upper W": 0.888}, "percent_of_channels_reflected": {"lower Mo": 94.7, "upper W": 92.9}, "percent_that_must_reflect_for_want_of_a_channel_at_the_same_wavevector_of_this_cell": {"lower Mo": 27.0, "upper W": 2.0}, "specific_resistance_by_spin_fOhm_m2": {"up": 37.0, "down": 24.2}, "change_in_the_resistance_on_every_other_k_point_percent": -0.2}, "LDA": {"specific_resistance_fOhm_m2": 12.6, "conductance_per_fOhm_m2": 0.07357, "perfect_crystal's_ballistic_conductance_per_fOhm_m2": {"lower Mo": 1.21, "upper W": 0.921}, "percent_of_channels_reflected": {"lower Mo": 93.9, "upper W": 92.0}, "percent_that_must_reflect_for_want_of_a_channel_at_the_same_wavevector_of_this_cell": {"lower Mo": 25.0, "upper W": 2.0}, "specific_resistance_by_spin_fOhm_m2": {"up": 25.4, "down": 25.4}, "change_in_the_resistance_on_every_other_k_point_percent": -0.3}}, "range_across_methods_as_percent_of_their_mean": 109.5, "what_it_adds_to_a_via_of_10_by_10_nm_in_r²SCAN_ohm": 356, "spin": "r²SCAN's resistance is with spin, and with moments of up to 1.0 μB at or near the join. Without spin the same structure has 16.2 fΩ m² (55% less). PBEsol kept moments too, so the value without spin needn't be the truer one.", "r²SCAN_without_spin": {"specific_resistance_fOhm_m2": 16.2, "conductance_per_fOhm_m2": 0.05804, "perfect_crystal's_ballistic_conductance_per_fOhm_m2": {"lower Mo": 1.15, "upper W": 0.807}, "percent_of_channels_reflected": {"lower Mo": 95.0, "upper W": 92.8}, "percent_that_must_reflect_for_want_of_a_channel_at_the_same_wavevector_of_this_cell": {"lower Mo": 30.0, "upper W": 1.0}, "change_in_the_resistance_on_every_other_k_point_percent": -1.7}}, "adhesion": {"the weakest cut": {"work_of_separation_J_m2": {"r²SCAN": 0.88, "PBEsol": 0.68, "RPBE": 0.25}, "O_atoms_on_each_half": {"lower": 8, "upper": 8}, "outer_layers_of_each_relaxed_half_ending_at_its_face": {"lower": "8 Mo / 6 O / 2 Mo / 2 O", "upper": "8 W / 8 W / 8 O"}, "work_functions_of_the_parted_faces_in_r²SCAN_eV": {"lower half": 5.23, "upper half": 6.43}}}, "other_low_forms": [{"r²SCAN_energy_over_the_given_form_J_m2": 0.0, "r²SCAN_specific_resistance_fOhm_m2": 40.0}, {"r²SCAN_energy_over_the_given_form_J_m2": 0.004, "atoms_added_to_the_lower_and_the_upper_lead's_perfect_face": [0, 0], "r²SCAN_specific_resistance_fOhm_m2": 114, "spin": "Unlike the given form's, its transmission has no moments."}], "with_copper_for_comparison": {"Cu(111) | about 28 O atoms per nm² | Cu(111)": {"specific_resistance_fOhm_m2": {"r²SCAN": 71.8, "PBEsol": 53.6, "LAK": 84.1}, "work_of_separation_J_m2": {"r²SCAN": 1.22, "PBEsol": 1.03, "RPBE": 0.43}, "notes": ["On parting, 21 Cu of the leads moved by over 1 Å (up to 3.6), and the work includes whatever that rebuilding gains."]}}, "bonds_and_charges_in_r²SCAN": {"O": {"its_atoms": {"O": {"atoms": 16, "mean_bader_charge_e": -1.12, "mean_hirshfeld_moment_muB": 0.0}}, "their_neighbours": {"O-O": {"shortest_A": 2.63}, "O-Mo": {"shortest_A": 1.98, "within_2.53_A": {"for_each_atom": 2.0, "mean_A": 2.09}}, "O-W": {"shortest_A": 1.99, "within_2.53_A": {"for_each_atom": 1.5, "mean_A": 2.09}}}, "the_leads'_atoms_within_its_range_of_heights": {"Mo": {"atoms": 2, "mean_bader_charge_e": 1.45, "mean_hirshfeld_moment_muB": 0.07}}, "the_leads'_atoms_that_it_touches_beyond_that_range": {"Mo": {"atoms": 8, "mean_bader_charge_e": 0.88, "mean_hirshfeld_moment_muB": 0.0}, "W": {"atoms": 8, "mean_bader_charge_e": 0.93, "mean_hirshfeld_moment_muB": 0.0}}}, "the leads' deeper relaxed planes": {"lower Mo": {"Mo": {"atoms": 16, "mean_bader_charge_e": 0.03, "mean_hirshfeld_moment_muB": 0.0}}, "upper W": {"W": {"atoms": 16, "mean_bader_charge_e": 0.03, "mean_hirshfeld_moment_muB": 0.0}}}, "net_bader_charge_e_per_nm2": {"O": -31.8}}, "notes": ["From the bottom up, the repeat's layers of atoms around the O are 8 Mo / 8 Mo / 8 O / 2 Mo / 8 O / 8 W / 8 W, with 2.2, 1.2, 1.6, 1.7, 1.3 and 2.2 Å between their mean heights. The plane there that the fewest bonds between the leads' atoms cross has 1% as many as in the lower crystal, counting a bond as fading from 2.82 to 3.15 Å.", "On parting, 2 Mo of the leads moved by over 1 Å (up to 1.8), and the work includes whatever that rebuilding gains.", "In PBEsol and LDA: some or all of the moments that the run started with faded.", "The largest moment between the leads is 1.0 μB in r²SCAN, 0.5 μB in PBEsol and 0.0 μB in LDA.", "r²SCAN found moments of up to 1.0 μB in the stack, counting the slab's far faces.", "PBEsol found moments of up to 0.3 μB in the stack, counting the slab's far faces.", "RPBE found moments of up to 0.7 μB in the stack, counting the slab's far faces."], "structure": {"about": "The relaxed slab. Its first 16 atoms and its next 16 are perfect crystal, which the lower and the upper lead continue.", "cell_A": [[7.7401, 0.0, 0.0], [2.58, 7.2975, 0.0], [0.0, 0.0, 37.0]], "atoms_A": [["Mo", 5.16, 3.649, 8.722], ["Mo", 5.16, 6.385, 8.722], ["Mo", 2.58, 1.824, 8.722], ["Mo", 2.58, 4.561, 8.722], ["Mo", 0.0, 0.0, 8.722], ["Mo", 7.74, 2.737, 8.722], ["Mo", 7.74, 5.473, 8.722], ["Mo", 5.16, 0.912, 8.722], ["Mo", 6.45, 4.561, 6.5], ["Mo", 3.87, 0.0, 6.5], ["Mo", 3.87, 2.737, 6.5], ["Mo", 3.87, 5.473, 6.5], ["Mo", 1.29, 0.912, 6.5], ["Mo", 1.29, 3.649, 6.5], ["Mo", 9.03, 6.385, 6.5], ["Mo", 6.45, 1.824, 6.5], ["W", 2.574, 4.567, 28.005], ["W", 7.734, 0.006, 28.005], ["W", 7.734, 2.743, 28.005], ["W", 7.734, 5.479, 28.005], ["W", 5.154, 0.918, 28.005], ["W", 5.154, 3.655, 28.005], ["W", 5.154, 6.392, 28.005], ["W", 2.574, 1.831, 28.005], ["W", 9.024, 3.655, 30.251], ["W", 9.024, 6.392, 30.251], ["W", 6.444, 1.831, 30.251], ["W", 6.444, 4.567, 30.251], ["W", 3.864, 0.006, 30.251], ["W", 3.864, 2.743, 30.251], ["W", 3.864, 5.479, 30.251], ["W", 1.284, 0.918, 30.251], ["Mo", 1.241, 1.059, 15.407], ["Mo", 8.907, 3.729, 15.357], ["Mo", 8.949, 6.501, 15.368], ["Mo", 6.358, 1.951, 15.413], ["Mo", 6.322, 4.664, 15.406], ["Mo", 3.798, 0.123, 15.438], ["Mo", 3.778, 2.867, 15.495], ["Mo", 3.814, 5.611, 15.435], ["Mo", 2.571, 1.863, 13.177], ["Mo", 2.566, 4.59, 13.18], ["Mo", 7.72, 0.031, 13.179], ["Mo", 7.712, 2.765, 13.162], ["Mo", 7.714, 5.507, 13.175], ["Mo", 5.13, 0.955, 13.191], ["Mo", 5.126, 3.684, 13.186], ["Mo", 5.14, 6.426, 13.183], ["Mo", 3.869, 2.738, 10.933], ["Mo", 3.868, 5.475, 10.937], ["Mo", 1.29, 0.912, 10.934], ["Mo", 1.289, 3.65, 10.933], ["Mo", 9.026, 6.387, 10.944], ["Mo", 6.445, 1.824, 10.942], ["Mo", 6.445, 4.563, 10.935], ["Mo", 3.87, 0.001, 10.942], ["W", 3.787, 0.129, 21.239], ["W", 3.77, 2.873, 21.196], ["W", 3.796, 5.618, 21.245], ["W", 1.228, 1.064, 21.269], ["W", 8.906, 3.75, 21.308], ["W", 8.939, 6.512, 21.296], ["W", 6.352, 1.956, 21.261], ["W", 6.322, 4.673, 21.266], ["W", 5.136, 6.428, 23.497], ["W", 2.564, 1.867, 23.502], ["W", 2.559, 4.597, 23.501], ["W", 7.717, 0.038, 23.503], ["W", 7.708, 2.77, 23.518], ["W", 7.71, 5.509, 23.506], ["W", 5.13, 0.956, 23.494], ["W", 5.125, 3.686, 23.497], ["W", 3.86, 5.485, 25.76], ["W", 1.282, 0.923, 25.763], ["W", 9.02, 3.66, 25.764], ["W", 9.019, 6.396, 25.757], ["W", 6.437, 1.833, 25.758], ["W", 6.437, 4.572, 25.763], ["W", 3.862, 0.011, 25.757], ["W", 3.86, 2.748, 25.762], ["O", 7.991, 5.014, 20.008], ["O", 5.567, 0.464, 19.9], ["O", 5.432, 3.252, 16.616], ["O", 7.992, 5.007, 16.639], ["O", 2.944, 6.96, 19.977], ["O", 2.871, 1.438, 16.619], ["O", 8.026, 2.338, 20.046], ["O", 2.777, 4.227, 19.941], ["O", 5.442, 5.986, 20.05], ["O", 8.028, 2.335, 16.602], ["Mo", 9.211, 4.903, 18.3], ["O", 5.448, 5.986, 16.6], ["O", 2.763, 4.246, 16.72], ["O", 2.953, 6.963, 16.683], ["O", 5.574, 0.449, 16.766], ["Mo", 9.448, 7.066, 18.301], ["O", 5.432, 3.252, 20.034], ["O", 2.868, 1.436, 20.032]]}, "run_times": ["r²SCAN relaxation of a bulk crystal, in our DFT code, 2 runs (1 atoms): 4 to 5 s each on 8 vCPUs (AMD EPYC).", "r²SCAN relaxation of the bulk crystals on their common plane lattice, in our DFT code (1 atoms): 26 s on 16 vCPUs (AMD EPYC).", "search for the stack's forms with the learned potentials PET-MAD-XS and PET-MAD, 4 runs (98 to 99 atoms): 1,277 to 3,244 s each on 16 vCPUs (AMD EPYC, Intel Xeon).", "r²SCAN relaxation of the stack, in our DFT code, 15 runs (96 to 101 atoms): 33 to 85 s each on one H200.", "r²SCAN single point of a strained bulk crystal, in our DFT code, 2 runs (1 atoms): 30 to 31 s each on 16 vCPUs (AMD EPYC).", "r²SCAN single point, in our DFT code, 7 runs (48 to 98 atoms): 26 to 86 s each on one H200.", "search for the weakest cut with the learned potentials PET-MAD-XS and PET-MAD, 2 runs (98 atoms): 356 to 429 s each on 16 vCPUs (AMD EPYC, Intel Xeon).", "r²SCAN relaxation of one of the parted halves, in our DFT code, 12 runs (46 to 52 atoms): 9 to 15 s each on one H200.", "PBEsol relaxation of a bulk crystal, in our DFT code (1 atoms): 7 s on 8 vCPUs (AMD EPYC).", "PBEsol relaxation of a bulk crystal, in our DFT code (1 atoms): 5 s on 16 vCPUs (AMD EPYC).", "PBEsol single point, in our DFT code, 3 runs (48 to 98 atoms): 18 to 25 s each on one H200.", "RPBE relaxation of a bulk crystal, in our DFT code (1 atoms): 6 s on 8 vCPUs (AMD EPYC).", "RPBE relaxation of a bulk crystal, in our DFT code (1 atoms): 6 s on 16 vCPUs (AMD EPYC).", "RPBE single point, in our DFT code, 3 runs (48 to 98 atoms): 21 to 26 s each on one H200.", "r²SCAN transmission in our DFT code, 4 runs (176 to 178 atoms): 108 to 400 s each on one H200.", "PBEsol transmission in our DFT code (178 atoms): 191 s on one H200.", "LDA transmission in our DFT code (178 atoms): 193 s on one H200.", "r²SCAN transmission in our DFT code (178 atoms): 105 s on one H100."]}